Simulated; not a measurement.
{"formula": "CaGa2Ge2", "space_group": "P-3m1", "property": "plasma frequency and Fermi velocity", "method": {"name": "r²SCAN", "program": "The DFT code and BoltzTraP2 26.3.1", "known_error": "In our tests on 28 metals, its plasma frequencies missed the measured ones by 13% in the median and were mostly too high, most of all in the magnets Fe and FeSn, at 1.7 and 2.6 times the measured."}, "notes": ["BoltzTraP2 interpolated the bands from 4508 irreducible k-points. The sums over the Fermi surface are at 300 K, without spin–orbit coupling. The plasma frequency is Drude's, unscreened. All electrons are taken to have one mean free path λ, which isn't calculated. Correlations that make electrons heavier are left out."], "values": {"plasma_frequency_eV": 2.69, "rms_fermi_velocity_1e5_m_per_s": 6.44, "resistivity_times_mean_free_path_1e-16_ohm_m2": 46.9, "lowest_plasma_frequency_eV": 2.05, "highest_plasma_frequency_eV": 2.96, "resistivity_times_mean_free_path_along_best_axis_1e-16_ohm_m2": 40.2, "resistivity_times_mean_free_path_along_worst_axis_1e-16_ohm_m2": 70.2}, "structure": {"cell": {"a": 4.183, "c": 7.146}, "sites": [["Ca", "1a", 0, 0, 0], ["Ga", "2d", "1/3", "2/3", 0.3618], ["Ge", "2d", "1/3", "2/3", 0.7389]], "relaxed_in": "r²SCAN", "starting_structure": "a calculated one from the Alexandria database"}, "ground_state": {"method": "r²SCAN", "program": "dft", "energy_above_hull_meV_per_atom": 35, "magnetic_order": "none"}, "notes_on_the_results": {"notes": ["The plasma frequency is 2.96 eV in the ab plane and 2.05 along c, with a root mean square of 2.69. On their own k-mesh, these sums have 0.14 states per eV and atom at the Fermi level.", "The resistivity times λ is 40.2 × 10⁻¹⁶ Ω m² in the ab plane and 70.2 along c, with a harmonic mean of 46.9."]}, "run_times": {"this_property": ["r²SCAN single point with band energies, 6 runs (5 atoms, 450 k-points): from 11 s (bands at 94 k-points) to 27 s (bands at 320 k-points) on 4 vCPUs (AMD EPYC), summing to 2.0 min.", "r²SCAN single point with band energies, 4 runs (5 atoms, 450 k-points): from 11 s (bands at 604 k-points) to 21 s (bands at 2,254 k-points) on 16 vCPUs (AMD EPYC), summing to 66 s.", "BoltzTraP2, band interpolation and Boltzmann transport, 4 runs (5 atoms): from 6 s (3 bands, 94 irreducible k-points) to 20 s (4 bands, 1,600 irreducible k-points) on 4 vCPUs (Intel Xeon), summing to 47 s.", "BoltzTraP2, band interpolation and Boltzmann transport (5 atoms, 4 bands, 4,508 irreducible k-points): 72 s on 32 vCPUs (Intel Xeon).", "Together these used 67 vCPU-minutes."]}}